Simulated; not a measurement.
{"formula": "Hf2Co2Ni", "space_group": "Immm", "property": "relaxed structure and formation energy", "method": {"name": "r²SCAN", "program": "dft", "known_error": "On magnetic metals in our tests, it missed measured formation enthalpies by 0.08 eV per atom and volumes by 2% on average. Its competing phases and elements may have used any of our builds. Put on one zero, their energies agreed within 0.13 meV per atom in nine of ten, but about one magnetic run in fifty ended in another state."}, "notes": ["A learned potential took the relaxation's first steps, and DFT finished it. No distortion of lower symmetry was looked for, except any that an order of spins or orbitals brings, so the crystal may be unstable against one.", "The values with spin–orbit coupling rest on a further run, with no atom moved and the spins started along c. All the others leave it out.", "The hull is built from a list of measured and predicted phases of these elements, in the same method. Most of those were relaxed by a learned potential and then loosely by DFT, which in a few left the potential's cell as it was.", "In our tests the cohesive energies of 22 transition metals missed by 0.4 eV per atom on average, and a compound carries its elements' errors in proportion.", "The states at the Fermi level are averaged over about 0.1 eV.", "The formation energy is relative to hcp Hf, ferromagnetic fcc Co (lower in r²SCAN than its usual form) and ferromagnetic fcc Ni.", "Our list of phases has no other structure of this formula, so none was compared.", "r²SCAN puts the magnetic metals Cr, Fe and Co too low in energy beside many of their compounds, so one that has been made can seem unstable, most of all where that element is among its competing phases. In our tests, the formation energies of CoSb, Co₂P, Zr₂Co, HfCo₂, FeGe, FeSi and Cr₃Si lay about 0.1 to 0.2 eV per atom above measured ones, but those of Pt's alloys with Cr or Fe (CrPt₃, FePt, FePt₃ and Fe₃Pt) lay about as far below.", "r²SCAN can give a metal moments that are too large, or that the real one lacks, and can choose the wrong order."], "values": {"formation_energy_eV_per_atom": -0.254, "energy_above_hull_meV_per_atom": 158, "cohesive_energy_eV_per_atom": 5.62, "band_gap_eV": 0.0, "states_at_fermi_level_per_eV_per_atom": 0.75, "unenhanced_sommerfeld_coefficient_mJ_per_K2_per_mol_of_atoms": 1.77, "density_g_per_cm3": 12.05, "volume_Å3_per_atom": 14.7, "magnetic_order": "antiferromagnetic", "kind_of_order_is_decided_in_this_method": true, "net_moment_μB_per_formula_unit": 0.0, "formation_energy_with_spin_orbit_eV_per_atom": -0.261, "band_gap_with_spin_orbit_eV": 0.0, "states_at_fermi_level_with_spin_orbit_per_eV_per_atom": 0.73, "dimensions_of_bonding": 3, "is_polar": false, "nearest_neighbours_Å": {"Co–Co": 2.21, "Co–Ni": 2.44, "Hf–Co": 2.55}, "neighbours": {"Hf": "6 Co (2 at 2.55 and 4 at 2.76 Å), 4 Ni (2 at 2.92 and 2 at 2.94 Å) and 5 Hf (1 at 3.09 and 4 at 3.26 Å)", "Co": "2 Co at 2.21 and 2.80 Å, 2 Ni at 2.44 Å and 6 Hf (2 at 2.55 and 4 at 2.76 Å)", "Ni": "4 Co at 2.44 Å and 8 Hf (4 at 2.92 and 4 at 2.94 Å)"}, "lowest_mixture_of_other_formulas": [{"formula": "HfCo", "space_group": "Pm-3m", "share_of_atoms": 0.62, "formation_energy_eV_per_atom": -0.412, "structure_is_from": "the Materials Project"}, {"formula": "HfNi3", "space_group": "R-3m", "share_of_atoms": 0.267, "formation_energy_eV_per_atom": -0.498, "structure_is_from": "the Materials Project"}, {"formula": "Hf6Co23", "space_group": "Fm-3m", "share_of_atoms": 0.114, "formation_energy_eV_per_atom": -0.211, "structure_is_from": "the Materials Project"}], "energy_above_that_mixture_meV_per_atom": 158}, "structure": {"cell": {"a": 4.001, "b": 5.006, "c": 7.34}, "sites": [["Hf", "4i", 0, 0, 0.2898], ["Co", "4g", 0, 0.2794, 0], ["Ni", "2b", 0, 0.5, 0.5]], "relaxed_in": "r²SCAN", "before_relaxation": {"source": "a calculated one from the Alexandria database", "space_group": "Immm", "cell": {"a": 3.973, "b": 5.054, "c": 7.416}, "sites": [["Hf", "4i", 0, 0, 0.2915], ["Co", "4g", 0, 0.2765, 0], ["Ni", "2b", 0, 0.5, 0.5]]}}, "run_times": {"relaxation_and_ground_state": ["The learned potential PET-OMat, first guess at the structure, which DFT may not use (5 atoms): 10 s on 4 vCPUs (AMD EPYC).", "r²SCAN single point, 5 runs: from 11 s (5 atoms, 144 k-points, spin-polarised) to 42 s (5 atoms, 1,280 k-points, spin-polarised) on 4 vCPUs (AMD EPYC), summing to 1.8 min.", "r²SCAN single point, 4 runs (10 atoms, spin-polarised): from 15 s (288 k-points, light settings) to 18 s (640 k-points) on 16 vCPUs (AMD EPYC), summing to 66 s.", "r²SCAN relaxation, 2 runs (spin-polarised): 13 s (5 atoms, 576 k-points, 6 steps) and 29 s (10 atoms, 640 k-points, 5 steps) on 16 vCPUs (AMD EPYC).", "r²SCAN single point, 2 runs (spin-polarised, light settings): 2.0 min (10 atoms, 288 k-points) and 2.8 min (5 atoms, 576 k-points) on 4 vCPUs (AMD EPYC).", "r²SCAN single point, 3 runs (10 atoms, 288 k-points, spin-polarised, light settings): 38 s to 3.1 min each on 16 vCPUs (AMD EPYC), summing to 4.8 min.", "r²SCAN single point with band energies (10 atoms, 640 k-points, bands at 264 k-points, spin-polarised): 40 s on 16 vCPUs (AMD EPYC).", "r²SCAN single point with density of states (10 atoms, 120 k-points, 960-point k-mesh for the density of states, spin-polarised): 20 s on 16 vCPUs (AMD EPYC).", "r²SCAN+SOC single point with density of states (10 atoms, 120 k-points, 960-point k-mesh for the density of states): 61 s on 16 vCPUs (AMD EPYC).", "Together these used 2.8 vCPU-hours."]}}